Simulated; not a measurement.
{"series": "Rh(CH2CHCHCH2)* + O* → Rh(CH2CHCHCH)* + OH*, on the clean faces of conductors", "what_changes": "the face", "about": "These values are gathered from the members' own records, and the series may have further members that aren't given here. A pair of members is compared in the methods that have both. The methods disagree on it if two put it in opposite orders, each by more than any stated margin, and it's otherwise too close to tell if one is within that margin. Signs are counted likewise. A percentage is null where the mean size is within the margin. Agreement between methods doesn't show that they're right.", "quantities": [{"quantity": "the reaction's energy, in eV", "methods_and_checks": ["Plane-wave PAW DFT. rev-vdW-DF2 made the structures and vibrations, from starts that learned potentials proposed, and r²SCAN+rVV10, optB88-vdW and RPBE are single points on those structures. optB88-vdW is close kin to rev-vdW-DF2, so their agreement shows little, and RPBE has no dispersion, so it binds large fragments too weakly. A star marks what is adsorbed. Each fragment is alone in its cell on a clean face, where a film that grows is crowded and rough. Energies are electronic, with no zero-point energy unless they say so. Against 9 binding energies of H, O and small molecules on Ru, Rh and Ir, derived from measurements, the mean absolute error was 0.33 eV (29% of the mean size) in rev-vdW-DF2, 0.49 (43%) in r²SCAN+rVV10, 0.33 (29%) in optB88-vdW and 0.29 (25%) in RPBE. In rev-vdW-DF2, all of them were too strong. RPBE's error is mostly that of NH₃ and two alkanes, which it binds too weakly or not at all. In rev-vdW-DF2, 7 differences between them of over 0.2 eV (0.61 on average) were 25% off, and 100% had the right sign. So rev-vdW-DF2 missed our pass mark (0.2 eV and 25%, with differences under 50% off and 85% right in sign). Trends between faces are barely tested. No measured case had a halogen, a precursor or a large ligand, or was on Mo or a compound. In all 26 whole reactions that were checked against tabulated enthalpies (of metal halides, carbonyls and RuO₄), all four methods put the way from the gaseous precursor to the film too far uphill, by a mean 1.6 to 1.9 eV a molecule (47% to 57% of the mean size). Their spread doesn't show this error, and how it's shared among the steps is unknown."], "members": [{"member": "Rh(100)", "rev-vdW-DF2": -0.08, "r²SCAN+rVV10": -0.12, "optB88-vdW": -0.01, "RPBE": -0.03}, {"member": "Rh(111)", "rev-vdW-DF2": 0.08, "r²SCAN+rVV10": -0.01, "optB88-vdW": 0.15, "RPBE": 0.4}], "agreement": {"margin": 0.05, "all methods but RPBE": {"on_each_member's_sign": {"agree": 0, "disagree": 0, "too_close_to_tell": 2}, "on_each_pair's_order": {"agree": 1, "disagree": 0}}, "all methods": {"on_each_member's_sign": {"agree": 0, "disagree": 0, "too_close_to_tell": 2}, "on_each_pair's_order": {"agree": 1, "disagree": 0}}, "r²SCAN+rVV10 against rev-vdW-DF2": {"on_each_member's_sign": {"agree": 1, "disagree": 0, "too_close_to_tell": 1}, "on_each_pair's_order": {"agree": 1, "disagree": 0}, "mean_difference": -0.065, "mean_absolute_difference_as_percent_of_the_mean_size": 81.2, "mean_absolute_difference_in_changes_between_members_as_percent_of_their_mean_size": 31.2}, "optB88-vdW against rev-vdW-DF2": {"on_each_member's_sign": {"agree": 1, "disagree": 0, "too_close_to_tell": 1}, "on_each_pair's_order": {"agree": 1, "disagree": 0}, "mean_difference": 0.07, "mean_absolute_difference_as_percent_of_the_mean_size": 87.5, "mean_absolute_difference_in_changes_between_members_as_percent_of_their_mean_size": 0.0}, "RPBE against rev-vdW-DF2": {"on_each_member's_sign": {"agree": 1, "disagree": 0, "too_close_to_tell": 1}, "on_each_pair's_order": {"agree": 1, "disagree": 0}, "mean_difference": 0.185, "mean_absolute_difference_as_percent_of_the_mean_size": 231.2, "mean_absolute_difference_in_changes_between_members_as_percent_of_their_mean_size": 168.8}}}, {"quantity": "the barrier, as the rise from the reactants to the highest of them, the top and the products, in eV", "methods_and_checks": ["Plane-wave PAW DFT. rev-vdW-DF2 made the structures and vibrations, from starts that learned potentials proposed, and r²SCAN+rVV10, optB88-vdW and RPBE are single points on those structures. optB88-vdW is close kin to rev-vdW-DF2, so their agreement shows little, and RPBE has no dispersion, so it binds large fragments too weakly. A star marks what is adsorbed. Each fragment is alone in its cell on a clean face, where a film that grows is crowded and rough. Energies are electronic, with no zero-point energy unless they say so. Against 15 barriers of small molecules on Ru, Rh, Ir and NiAl, derived from measurements (three are those of functionals that match molecular beams, one of them RPBE), the mean absolute error was 0.41 eV (46% of the mean size) in rev-vdW-DF2, 0.50 (55%) in r²SCAN+rVV10, 0.35 (39%) in optB88-vdW and 0.16 (18%) in RPBE. On average rev-vdW-DF2 put the 7 from the gas 0.56 eV (77%) too low, the 5 splittings on the surface 0.29 eV (31%) too low and the 3 recombinations 0.28 eV (22%) too high. In rev-vdW-DF2, 29 differences between them of over 0.2 eV (0.87 on average) were 58% off, and 86% had the right sign. So rev-vdW-DF2 missed our pass mark (0.2 eV and 25%, with differences under 50% off and 85% right in sign). RPBE met it. Trends between faces are barely tested. No measured case had a halogen, a precursor or a large ligand, or was on Mo or a silicide. In all 26 whole reactions that were checked against tabulated enthalpies (of metal halides, carbonyls and RuO₄), all four methods put the way from the gaseous precursor to the film too far uphill, by a mean 1.6 to 1.9 eV a molecule (47% to 57% of the mean size). Their spread doesn't show this error, and how it's shared among the steps is unknown."], "members": [{"member": "Rh(100)", "rev-vdW-DF2": 1.24, "r²SCAN+rVV10": 1.33, "optB88-vdW": 1.32, "RPBE": 1.27}, {"member": "Rh(111)", "rev-vdW-DF2": 1.49, "r²SCAN+rVV10": 1.6, "optB88-vdW": 1.57, "RPBE": 1.37}], "agreement": {"margin": 0.05, "all methods but RPBE": {"on_each_member's_sign": {"agree": 2, "disagree": 0}, "on_each_pair's_order": {"agree": 1, "disagree": 0}}, "all methods": {"on_each_member's_sign": {"agree": 2, "disagree": 0}, "on_each_pair's_order": {"agree": 1, "disagree": 0}}, "r²SCAN+rVV10 against rev-vdW-DF2": {"on_each_member's_sign": {"agree": 2, "disagree": 0}, "on_each_pair's_order": {"agree": 1, "disagree": 0}, "mean_difference": 0.1, "mean_absolute_difference_as_percent_of_the_mean_size": 7.3, "mean_absolute_difference_in_changes_between_members_as_percent_of_their_mean_size": 8.0}, "optB88-vdW against rev-vdW-DF2": {"on_each_member's_sign": {"agree": 2, "disagree": 0}, "on_each_pair's_order": {"agree": 1, "disagree": 0}, "mean_difference": 0.08, "mean_absolute_difference_as_percent_of_the_mean_size": 5.9, "mean_absolute_difference_in_changes_between_members_as_percent_of_their_mean_size": 0.0}, "RPBE against rev-vdW-DF2": {"on_each_member's_sign": {"agree": 2, "disagree": 0}, "on_each_pair's_order": {"agree": 1, "disagree": 0}, "mean_difference": -0.045, "mean_absolute_difference_as_percent_of_the_mean_size": 5.5, "mean_absolute_difference_in_changes_between_members_as_percent_of_their_mean_size": 60.0}}}]}